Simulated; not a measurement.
{"formula": "Zr4Co3Al16", "space_group": "P4/mmm", "property": "electric field gradients and quadrupole couplings", "method": {"name": "r²SCAN", "program": "dft", "known_error": "In our tests on 74 crystals, 83 quadrupole couplings of various elements lay typically 10% from the measured ones, and within 25% four times in five, though small ones can be far off."}, "notes": ["The gradients are for atoms at rest. Vzz is the tensor's principal value of largest size. A coupling is the size of eQVzz/h, for the isotope's tabulated quadrupole moment Q (Stone, IAEA, INDC(NDS)-0833, 2021). A site's number counts its element's sites in the structure's order.", "The remaining notes are on the crystal's structure and ground state.", "r²SCAN puts the magnetic metals Cr, Fe and Co too low in energy beside many of their compounds, so one that has been made can seem unstable, most of all where that element is among its competing phases."], "caution": "Some of these results are doubtful; see the notes after them.", "structure": {"cell": {"a": 5.848, "c": 10.807}, "sites": [["Zr", "4i", 0, 0.5, 0.1915], ["Co", "1a", 0, 0, 0], ["Co", "2e", 0, 0.5, 0.5], ["Al", "2g", 0, 0, 0.2132], ["Al", "2h", 0.5, 0.5, 0.1949], ["Al", "4j", 0.2754, 0.2754, 0], ["Al", "8r", 0.2528, 0.2528, 0.3811]], "relaxed_in": "r²SCAN", "starting_structure": "a calculated one from the Alexandria database"}, "values": {"sites": {"Zr": {"Vzz_1e21_V_per_m2": 3.34, "asymmetry": 0.08, "isotope": "91Zr", "quadrupole_coupling_size_MHz": 14.2, "highest_NQR_line_MHz": 4.26}, "Co1": {"Vzz_1e21_V_per_m2": 0.3, "asymmetry": 0.0, "isotope": "59Co", "quadrupole_coupling_size_MHz": 3.04, "highest_NQR_line_MHz": 0.652}, "Co2": {"Vzz_1e21_V_per_m2": 1.41, "asymmetry": 0.16, "isotope": "59Co", "quadrupole_coupling_size_MHz": 14.3, "highest_NQR_line_MHz": 3.06}, "Al1": {"Vzz_1e21_V_per_m2": -0.56, "asymmetry": 0.0, "Vzz_axis": "along c (towards a neighbouring Co)", "isotope": "27Al", "quadrupole_coupling_size_MHz": 1.97, "highest_NQR_line_MHz": 0.591}, "Al2": {"Vzz_1e21_V_per_m2": 1.59, "asymmetry": 0.0, "Vzz_axis": "along c", "isotope": "27Al", "quadrupole_coupling_size_MHz": 5.63, "highest_NQR_line_MHz": 1.69}, "Al3": {"Vzz_1e21_V_per_m2": 0.85, "asymmetry": 0.16, "Vzz_axis": "along c", "isotope": "27Al", "quadrupole_coupling_size_MHz": 3.0, "highest_NQR_line_MHz": 0.894}, "Al4": {"Vzz_1e21_V_per_m2": 3.85, "asymmetry": 0.39, "Vzz_axis": "at 87° to its shortest bond (to Co)", "isotope": "27Al", "quadrupole_coupling_size_MHz": 13.6, "highest_NQR_line_MHz": 3.98}}}, "ground_state": {"method": "r²SCAN", "program": "dft", "energy_above_hull_meV_per_atom": 49, "magnetic_order": "none"}, "notes_on_the_results": {"notes": ["By Löwdin's projections, Al2's p orbital along the axis of Vzz holds 0.69 electrons, and the two across it 0.79 each on average; Al3's p orbital along the axis of Vzz holds 0.74 electrons, and the two across it 0.75 each on average; Al4's p orbital along the axis of Vzz holds 0.60 electrons, and the two across it 0.81 each on average. These counts move charge from anions to cations, so they compare only between sites with like neighbours, and to about 0.03 electron. In our tests such counts followed large changes of a gradient, but not always those of about 10%.", "At Zr, Co1 and Co2, a coarser mesh of k-points may change the gradient by up to a quarter, or by 0.04 × 10²¹ V/m² where it is small."]}, "run_times": {"this_property": ["r²SCAN single point with electric field gradients, 2 runs (23 atoms): 10 s (294 k-points) and 16 s (512 k-points) on 16 vCPUs (AMD EPYC).", "r²SCAN single point (23 atoms, 294 k-points): 15 s on 16 vCPUs (AMD EPYC).", "Together these used 11 vCPU-minutes."]}}